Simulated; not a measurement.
{"formula": "MgZrInGa", "space_group": "Pmmm", "property": "plasma frequency and Fermi velocity", "method": {"name": "r²SCAN", "program": "The DFT code and BoltzTraP2 26.3.1", "known_error": "In our tests on 28 metals, its plasma frequencies missed the measured ones by 13% in the median and were mostly too high, most of all in the magnets Fe and FeSn, at 1.7 and 2.6 times the measured."}, "notes": ["BoltzTraP2 interpolated the bands from 432 irreducible k-points. The sums over the Fermi surface are at 300 K, without spin–orbit coupling. The plasma frequency is Drude's, unscreened. All electrons are taken to have one mean free path λ, which isn't calculated. Correlations that make electrons heavier are left out."], "values": {"plasma_frequency_eV": 5.11, "rms_fermi_velocity_1e5_m_per_s": 8.22, "resistivity_times_mean_free_path_1e-16_ohm_m2": 16.6, "lowest_plasma_frequency_eV": 4.87, "highest_plasma_frequency_eV": 5.35, "resistivity_times_mean_free_path_along_best_axis_1e-16_ohm_m2": 15.9, "resistivity_times_mean_free_path_along_worst_axis_1e-16_ohm_m2": 17.8}, "structure": {"cell": {"a": 4.178, "b": 4.277, "c": 4.402}, "sites": [["Mg", "1a", 0, 0, 0], ["Zr", "1g", 0, 0.5, 0.5], ["In", "1f", 0.5, 0.5, 0], ["Ga", "1d", 0.5, 0, 0.5]], "relaxed_in": "r²SCAN", "starting_structure": "a calculated one from the Alexandria database"}, "ground_state": {"method": "r²SCAN", "program": "dft", "energy_above_hull_meV_per_atom": 42, "magnetic_order": "none"}, "notes_on_the_results": {"notes": ["The plasma frequency is 5.35 eV along a, 5.10 along b and 4.87 along c, with a root mean square of 5.11. On their own k-mesh, these sums have 0.29 states per eV and atom at the Fermi level.", "The resistivity times λ is 15.9 × 10⁻¹⁶ Ω m² along b, 16.1 along a and 17.8 along c, with a harmonic mean of 16.6."]}, "run_times": {"this_property": ["r²SCAN single point with band energies, 3 runs (4 atoms, 588 k-points): from 9 s (bands at 164 k-points) to 12 s (bands at 320 k-points) on 4 vCPUs (AMD EPYC), summing to 31 s.", "BoltzTraP2, band interpolation and Boltzmann transport, 2 runs (4 atoms, 3 bands): 7 s (164 irreducible k-points) and 8 s (432 irreducible k-points) on 4 vCPUs (Intel Xeon).", "Together these used 3.1 vCPU-minutes."]}}